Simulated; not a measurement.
{"formula": "C6H4AgN3O3", "space_group": "P-1", "property": "spin–orbit splittings at the band edges", "method": {"name": "r²SCAN with spin–orbit coupling", "program": "dft", "known_error": "In our tests on 11 semiconductors with no atom heavier than tellurium, r²SCAN's split-off energies were typically 5% under the measured ones (in Carrier and Wei, arXiv:cond-mat/0403409), while its gaps are usually too narrow, and its spin splittings have had only one test against measurement (Sakano et al., arXiv:1205.3005)."}, "notes": ["The bands, and so the gap, were made self-consistent with spin–orbit coupling, with no atom moved.", "The crystal has an inversion, which with time reversal keeps every level twofold, so no band's spins are split.", "Coordinates of k are in the reciprocal axes of the conventional cell.", "The remaining notes are on the crystal's structure and ground state.", "r²SCAN+rVV10 puts Cu's and Ag's filled d levels too high, so such a compound's gap is typically 0.6 to 1.1 eV too narrow, and can close."], "structure": {"cell": {"a": 4.945, "b": 6.218, "c": 10.696, "alpha": 85.33, "beta": 87.12, "gamma": 85.49}, "sites": [["Ag", "2i", 0.1689, 0.1727, 0.0357], ["C", "2i", 0.1413, 0.7695, 0.7005], ["C", "2i", 0.2721, 0.676, 0.142], ["C", "2i", 0.3102, 0.8228, 0.7915], ["C", "2i", 0.394, 0.4501, 0.684], ["C", "2i", 0.4595, 0.2575, 0.6096], ["C", "2i", 0.4562, 0.5093, 0.2134], ["O", "2i", 0.0483, 0.6193, 0.112], ["O", "2i", 0.3173, 0.8478, 0.3834], ["O", "2i", 0.3733, 0.853, 0.1108], ["N", "2i", 0.1905, 0.5877, 0.644], ["N", "2i", 0.2664, 0.2147, 0.535], ["N", "2i", 0.4911, 0.3167, 0.1653], ["H", "2i", 0.0295, 0.1203, 0.3276], ["H", "2i", 0.0856, 0.3031, 0.5356], ["H", "2i", 0.293, 0.9817, 0.8273], ["H", "2i", 0.2924, 0.0837, 0.4824]], "relaxed_in": "r²SCAN+rVV10", "starting_structure": "a measured one from the Crystallography Open Database"}, "values": {"r²SCAN_gap_without_the_coupling_eV": 2.13, "r²SCAN_gap_with_the_coupling_eV": 2.11, "valence_top_at": "near k = (0.3, 0.08, 0.33)", "conduction_bottom_at": "near k = (0.02, −0.06, 0.35)", "valence_spin_splitting_meV": 0, "valence_spin_splitting_coefficient_α_eV_Å": 0, "conduction_spin_splitting_meV": 0, "conduction_spin_splitting_coefficient_α_eV_Å": 0}, "ground_state": {"method": "r²SCAN+rVV10", "program": "dft", "energy_above_hull_meV_per_atom": 225, "magnetic_order": "none"}, "notes_on_the_results": {"notes": ["Without the coupling, neither edge is a threefold level that lies clear of the other bands, so no split-off energy is given.", "The remaining notes are on the crystal's structure and ground state.", "Its volume ends 5% smaller than in the measured structure from which it began. The calculation leaves out thermal and zero-point expansion."]}, "run_times": {"this_property": ["r²SCAN single point, 2 runs (34 atoms): 8 s (32 k-points) and 15 s (120 k-points) on 16 vCPUs (AMD EPYC).", "r²SCAN single point with band energies, 3 runs (34 atoms, 32 k-points): from 9 s (bands at 45 k-points) to 19 s (bands at 140 k-points) on 16 vCPUs (AMD EPYC), summing to 43 s.", "r²SCAN+SOC single point with band energies (34 atoms, 32 k-points, with a search for the band edges over many further k-points): 25 s on 16 vCPUs (AMD EPYC).", "Together these used 24 vCPU-minutes."]}}